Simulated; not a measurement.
{"formula": "Y4Ti3GeO14", "space_group": "R-3m", "property": "point defect", "of": {"defect": "Ge on Ti's site"}, "method": {"name": "r²SCAN supercell at one k-point, searched from several starting structures in PBEsol, corrected for its size, and set against HSE06's band edges", "program": "VASP 6.6.1, with our DFT code for the band edges and the permittivity, and pydefect 0.10.1 for the correction"}, "notes": ["Charges from +2 to −2 were calculated, in a supercell of 88 atoms whose images lie 10.1 Å apart. There, at one mean-value k-point, away from Γ, VASP relaxed 15 defect structures with PBEsol, and then, with r²SCAN, the best at each charge that the defect held. A relaxation stops, often at its first step in the second functional, once it is predicted to gain under 4 meV more in the first or 8 meV in the second, and that gain is counted. One that runs out of steps may have up to 50 meV left. The size correction (after Kumagai and Oba) uses a static permittivity of 42 to 103 by axis.", "O₂ is taken as no richer than at 1000 K and 1 bar, and all else is at 0 K.", "An electron that might trap itself beside it wasn't sought. This Ge has no valence electron left to give once the defect's charge is 0, so at +2 the further holes are on the host's atoms. Only the nearest neighbours are listed, so longer bonds may be left out. In such a compound of Ti, HSE06's gap may be too wide as well as too narrow, and the levels' depths err with it. The edges' error also passes into the formation energies of charged states, and of those with a shallow or localised carrier.", "The remaining notes are on the crystal's structure and ground state.", "In a wide-gap oxide of Ti, V, Nb, Ta, Mo or W, the gap in r²SCAN is typically 0 to 15% below the measured edge of absorption, by our tests."], "caution": "Some of these results are doubtful; see the notes after them.", "values": {"host_band_gap_eV": 4.49, "stable_charges": [0], "further_charges_may_be_stable": true, "transition_levels": [], "formation_energy_with_fermi_level_at_valence_band_top_eV": {"0": -0.13}, "formation_energy_with_fermi_level_in_mid_gap_eV": -0.13, "growth_for_these_energies": {"favours_the_defect": "most", "chemical_potentials_from_elements_at_0_K_eV": {"Ge": -3.37, "Ti": -7.78}, "in_equilibrium_with": ["the phases into which the crystal would decompose, in its place", "solid Y₂Ge₂O₇ from the Materials Project", "solid Y₂Ti₂O₇ (structure by analogy)"]}}, "structure": {"cell": {"a": 7.116, "c": 17.373}, "sites": [["Y", "3a", 0, 0, 0], ["Y", "9d", 0.5, 0, 0.5], ["Ti", "9e", 0.5, 0, 0], ["Ge", "3b", 0, 0, 0.5], ["O", "6c", 0, 0, 0.1255], ["O", "18h", 0.132, 0.868, 0.4435], ["O", "18h", 0.1362, 0.8638, 0.6949]], "relaxed_in": "r²SCAN", "starting_structure": "a guess, made by putting other elements into another crystal's structure, and relaxing or resizing it with learned potentials"}, "ground_state": {"method": "r²SCAN", "program": "our DFT code", "energy_above_hull_meV_per_atom": 6, "magnetic_order": "none"}, "notes_on_the_results": {"notes": ["Its formation energy is below zero at every Fermi level, so either the crystal takes up this defect in bulk, or a competing phase that would limit it isn't listed.", "Aligned by the mean electrostatic potential, HSE06's valence-band top lies 0.73 eV below r²SCAN's, and its conduction-band bottom 0.54 eV above r²SCAN's, whose gap is 3.22 eV with the supercell's settings. Unless it is said below, a deep level stays put while those edges move, so its depth changes by that edge's shift.", "At a charge of 0, it has 6 O at 1.91 Å, where Ti had 6 O at 1.96 Å. At a charge of +2, it has 6 O at 1.82 to 2.00 Å, where Ti had 6 O at 1.96 Å, and lies 0.3 Å off the site, and one O atom has moved 0.7 Å off its site, and two O have formed a bond of 1.56 Å. At a charge of +1 the defect has the localised hole. 66% of its orbital is on one O, with 6% on another O nearby. The first O's 2 bonds to Ge, of 1.92 Å, lengthen by 0.05 Å, and its 2 bonds to Y, of 2.50 Å, lengthen by between 0.20 and 0.30 Å.", "These energies put the crystal 6 meV per atom above its competing phases of other formulas, which is within the functional's error, so it is taken as level with them, which narrows the chemical potentials' range or fixes them.", "The following capture's numbers are only for information, and aren't settled, since the energy of one of its two charges isn't. At a charge of +1 the defect can capture an electron from the conduction-band bottom, which frees 3.90 eV. The atoms then move, by 2.8 amu^½ Å in mass-weighted distance, and give 1.10 eV to phonons, so the emission peaks at 2.80 eV. Of that relaxation, 0.33 eV is the correction for the cell's size, mostly for the ions' polarisation beyond it. The motion and its forces are only those within the cell. By the forces that set off that motion, the phonons' mean energy is 57 meV, and so the Huang–Rhys factor is 19. That makes the band 0.59 eV wide at half its height in the cold, and 0.66 eV at 300 K. The two states' parabolas cross 1.8 eV up, which is the classical barrier to capture without light. Any error in HSE06's gap passes into these energies.", "A hole traps itself beside it by 0.59 eV, and in the perfect crystal by 0.52 eV, so the defect hardly binds it, and the energy and levels at a charge of +1 aren't counted. Whether a charge more positive than 0 is stable isn't known, since that turns on an energy that this method can't give.", "These numbers aren't settled, and are only for information. With the Fermi level at the valence-band top, the formation energy came out at −1.17 eV at a charge of +2 and −0.72 eV at +1. A localised carrier's energy is from an orbital of the distorted cell without it, and moves with its band edge from r²SCAN to HSE06. Counted from the valence-band top, the runs put the level (+2/+1) at 0.45 eV and the level (+1/0) at 0.59 eV."], "on_the_method": {"known_error": "This sort of defect wasn't checked systematically, but donors' levels deeper than 0.1 eV were 0.4 eV from measured ones on average, and anion vacancies' 0.6 eV; formation energies were 0.5 eV off for Schottky and Frenkel pairs, nearly all in halides, and a like calculation of neutral oxygen vacancies was 0.8 eV off."}}, "run_times": {"this_property": ["Our DFT code, r²SCAN single point (22 atoms, 50 k-points): 5 s on 4 vCPUs (AMD EPYC).", "Our DFT code, HSE06 single point with band energies (22 atoms, 3×3×3 k-mesh, bands at 2 k-points): 47 s on 16 vCPUs (AMD EPYC).", "Our DFT code, r²SCAN single point with band energies (22 atoms, 4×4×4 k-mesh, bands at 4 k-points): 7 s on 4 vCPUs (AMD EPYC).", "Our DFT code, r²SCAN DFPT Γ-point phonons, permittivity and Born charges with their ground state (22 atoms, 50 k-points, further k-points of its own for the field's response): 40 s on 16 vCPUs (AMD EPYC).", "pydefect, finite-size charge corrections, 17 runs: 2 to 5 s each on 4 vCPUs, summing to 44 s.", "Its runs, timed or not, include those on the perfect crystal, and any on an element, but not those behind its hull of competing phases."]}}